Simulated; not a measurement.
{"molecule": "HfCl3(NHMe)", "what": "How trichloro(methylamido)hafnium ionises, takes up an electron and breaks into ions, in the gas", "formula": "CH4Cl3HfN", "ligands": {"NHMe": "methylamido"}, "about": "Each species is calculated as one molecule in vacuum, in its lowest form found. Molecules are chosen to fill series, and some have never been made.", "series": ["The ions of MCl3(NHMe), in the gas", "The ions of Hf(NHMe)X3, in the gas", "The ions of HfCl3X, in the gas", "The ions of HfCl₄₋ₙ(NHMe)ₙ, in the gas", "Ions by the loss of Cl from MCl3(NHMe), in the gas", "Ions by the loss of X from Hf(NHMe)X3, in the gas", "Ions by the loss of Cl from HfCl3X, in the gas", "Ions by the loss of NHMe from MCl3(NHMe), in the gas", "Ions by the loss of NHMe from Hf(NHMe)X3, in the gas", "Ions by the loss of X from HfCl3X, in the gas"], "method": {"program": "PySCF 2.15.1, with density fitting. Our own code converges most of its orbitals, by direct minimisation, moves the atoms, and does some of its sums in a faster order.", "structures": "Relaxed in ωB97X-D3(BJ) and def2-TZVP (def2-SVP on C and H past 12 atoms), with core potentials beyond Kr, and with diffuse s and p functions for an anion. Differences of its forces gave the harmonic vibrations. Hirshfeld's charges and spins rest on spherical, spin-restricted Hartree–Fock atoms in their ground configurations, with fractional fillings.", "search": "A neutral's shapes, conformers and spins were searched with the learned potential OrbMol-v2, and then with DFT. Each ion was relaxed in its likely spins, first in def2-SVP, from the neutral's structure, from forms that the potential proposed and, with up to 8 atoms, from stretched and bent ones. It's the lowest form that any start reached, even if its bonds changed. Other isomers weren't searched for, and may lie lower.", "energies": "Differences of single points on those structures, with all electrons and scalar relativity (X2C), in x2c-TZVPPall with diffuse s, p and d functions (on H, x2c-TZVPall with a diffuse s). Each electronic state is the lowest found in ωB97X-D3(BJ), and the other methods start from it. Open shells are unrestricted, and so is a singlet where that was found to lower it. The main method is ωB97M-V, whose VV10 term is added after convergence, and B2GP-PLYP is a double hybrid. Each species has the spin that is lowest in ωB97M-V, unless all three other functionals put another lower. PBE0, and r²SCAN more so, tend to spread a hole or an extra electron too widely, which makes such ions too stable. An anion counts only if it holds its electron, in ωB97M-V and at its own structure, since the energy of one that doesn't depends on the basis.", "CCSD(T)": "On BHandHLYP's determinant of the same state, in x2c-QZVPPall with diffuse s to f functions (on H, x2c-TZVPPall with diffuse s and p). The empty orbitals are cut to the natural ones with fillings over about 10⁻⁴, and MP2 adds the rest. The valence is correlated, with the outer core of groups 1 to 12 and the filled d shell of groups 13 and 14. It isn't extrapolated to a complete basis.", "shared_terms": "Every method's value includes the same spin–orbit shift, from two-component X2C with Boettger's screening, in a split-valence basis, with 30% exact and 70% non-collinear Slater exchange, whose spin part is scaled where a transition metal's spin would otherwise change. In tests that scaling itself lowered a state by up to 0.14 eV (2% of an ionisation energy), and which states had it isn't recorded. The shift can also miss much of a degenerate level's lowering, which matters most in small radicals of heavy metals. Adiabatic values and thresholds are for 0 K, with the same unscaled zero-point energies. Vertical ones have none. An affinity is positive where the anion lies below the neutral.", "neutrals_whose_search_was_refined_in_PBE0-D3(BJ)_in_dft": ["HfCl3(NHMe)", "HfCl3", "NHMe"]}, "checks_against_measurements": ["On 24 measured vertical ionisation energies of transition metals' compounds (d⁰ and d¹⁰ halides and oxides, metallocenes and two carbonyls), ωB97M-V is off by a mean of 0.22 eV (2.3%), which passes the limit of 5% that was set beforehand, as do its trends. It had no case like this one, so this counts as unchecked.", "On 23 measured adiabatic ionisation energies of transition metals' compounds (small oxides, carbonyls, Cp compounds and three monofluorides), ωB97M-V is off by a mean of 0.22 eV (2.9%), which passes the limit of 5% that was set beforehand, as do its trends. It had no case like this one, so this counts as unchecked.", "On 36 measured adiabatic electron affinities of transition metals' compounds (mostly oxides and carbonyls, with only two halides), ωB97M-V is off by a mean of 0.20 eV (9.8%), which passes the limit of 12% that was set beforehand, as do its trends. It had no case like this one, so this counts as unchecked.", "On 14 measured vertical detachment energies (two thirds of them of metal halides' closed-shell anions), ωB97M-V is off by a mean of 0.13 eV (2.7%), but that is too few to judge. It gave no value for 1 more. Its mean signed error is -2.0%, and its largest is 0.22 eV. Its differences between related molecules are 17% off, and 5 of the 5 that are clearly not zero have the right sign. The other methods' mean errors are PBE0-D3(BJ) 11.1% on 14, r²SCAN-D4 15.0% on 14, B2GP-PLYP-D3(BJ) 5.4% on 14, CCSD(T) 1.2% on 14.", "On 16 measured thresholds of dissociative ionisation (of halomethanes, three hydrides and three carbonyls), ωB97M-V is off by a mean of 0.25 eV (2.1%), which passes the limit of 3% that was set beforehand, as do its trends. It had no case like this one, so this counts as unchecked.", "Vertical affinities and the other thresholds have no check of their own."], "check_of_the_search": "120 of these molecules, of up to 25 atoms, were drawn at random and calculated again from other starts, with twice the search. Of 63 main-group ones, 59 kept their ionisation energies and adiabatic affinity within 0.05 eV (about 0.5% of an ionisation energy), and in 1 a value changed by over 0.2 eV or only one search found the ion. Of 57 with a transition metal, 54 kept their ionisation energies and adiabatic affinity within 0.05 eV (about 0.5% of an ionisation energy), and in none a value changed by over 0.2 eV or only one search found the ion.", "check_in_a_second_code": "Psi4 1.11 repeated ωB97M-V's single points for 56 small molecules drawn at random, from its own first guess and with no search for the electronic state. Of 99 adiabatic ionisation energies and affinities, 88 agree within 0.02 eV (about 0.2% of an ionisation energy, or 1% of an affinity), and 9 differ by over 0.1 eV. In 8 of those Psi4's total energies are the higher, as they would be if it stopped in a higher state. The median difference is 0.3 meV. ", "ionisation": {"vertical_ionisation_energy": {"eV": {"ωB97M-V": 9.67, "PBE0-D3(BJ)": 9.48, "r²SCAN-D4": 9.33, "B2GP-PLYP-D3(BJ)": 9.68, "CCSD(T)": 9.78}, "agreement": "They agree on its sign, and span 0.45 eV (5% of ωB97M-V's).", "of_which_eV": {"spin–orbit": 0.0}}, "adiabatic_ionisation_energy": {"eV": {"ωB97M-V": 9.05, "PBE0-D3(BJ)": 8.91, "r²SCAN-D4": 8.84, "B2GP-PLYP-D3(BJ)": 9.06, "CCSD(T)": 9.12}, "agreement": "They agree on its sign, and span 0.28 eV (3% of ωB97M-V's).", "of_which_eV": {"zero-point": -0.04, "spin–orbit": 0.02}}, "the_ion's_relaxation_from_the_neutral's_structure_in_ωB97M-V_eV": -0.6, "the_orbital_that_is_emptied_in_ωB97M-V": {"percent_on": {"N 2p": 70, "H 1s": 9, "Cl 3p": 8, "Hf 5d": 8}, "rms_radius_Å": 1.6, "without_that_electron_it_is_a": "doublet"}}, "attachment": {"vertical_electron_affinity": {"eV": {"ωB97M-V": 0.03, "PBE0-D3(BJ)": 0.2, "r²SCAN-D4": 0.23, "B2GP-PLYP-D3(BJ)": -0.1, "CCSD(T)": -0.03}, "agreement": "They disagree on its sign, and span 0.33 eV.", "of_which_eV": {"spin–orbit": 0.03}}, "adiabatic_electron_affinity": {"eV": {"ωB97M-V": 0.64, "PBE0-D3(BJ)": 0.6, "r²SCAN-D4": 0.62, "B2GP-PLYP-D3(BJ)": 0.56, "CCSD(T)": 0.66}, "agreement": "They agree on its sign, and span 0.10 eV (16% of ωB97M-V's).", "of_which_eV": {"zero-point": 0.03, "spin–orbit": -0.03}}, "anion's_vertical_detachment_energy": {"eV": {"ωB97M-V": 2.05, "PBE0-D3(BJ)": 2.03, "r²SCAN-D4": 2.06, "B2GP-PLYP-D3(BJ)": 1.96, "CCSD(T)": 1.99}, "agreement": "They agree on its sign, and span 0.10 eV (5% of ωB97M-V's).", "of_which_eV": {"spin–orbit": 0.01}}, "the_ion's_relaxation_from_the_neutral's_structure_in_ωB97M-V_eV": -0.64, "the_extra_electron's_orbital_in_the_relaxed_anion_in_ωB97M-V": {"percent_on": {"Hf 5d": 59, "Hf 6s": 26, "Cl 3p": 5, "beyond the free atoms' filled and partly filled shells": 7}, "rms_radius_Å": 1.8, "without_that_electron_it_is_a": "singlet"}}, "breaking": {"a_threshold_is": "The least energy that an electron has to bring, for two parts at rest in their lowest forms. An ion can appear later than that, since no barrier or rate of breaking is calculated, and attachment happens only at the molecule's resonances, which aren't calculated either. A negative threshold means that the step gives out energy. To break a bond into neutrals or an ion pair, an electron usually has to excite the molecule first, which can take several eV more than the energy given. Only the breaks that are listed were calculated, and another, such as one within a ligand or the loss of H2 or HX, may need less.", "breaks": [{"parts": [{"species": "HfCl2(NHMe)", "name": "dichloro(methylamido)hafnium", "spins": {"HfCl2(NHMe)": "doublet", "HfCl2(NHMe)⁺": "singlet", "HfCl2(NHMe)⁻": "singlet"}, "in_ωB97M-V_eV": {"adiabatic ionisation energy": 6.91, "adiabatic electron affinity": 0.88}}, {"species": "Cl", "name": "chlorine atom", "spins": {"Cl": "doublet", "Cl⁺": "triplet", "Cl⁻": "singlet"}, "in_ωB97M-V_eV": {"adiabatic ionisation energy": 12.99, "adiabatic electron affinity": 3.59}}], "thresholds": [{"bond dissociation energy at 0 K": "HfCl3(NHMe) → HfCl2(NHMe) + Cl", "eV": {"ωB97M-V": 5.32, "PBE0-D3(BJ)": 5.24, "r²SCAN-D4": 5.29, "B2GP-PLYP-D3(BJ)": 5.34, "CCSD(T)": 5.27}, "agreement": "They agree on its sign, and span 0.10 eV (2% of ωB97M-V's).", "of_which_eV": {"zero-point": -0.04, "spin–orbit": -0.02}}, {"dissociative ionisation": "e⁻ + HfCl3(NHMe) → HfCl2(NHMe)⁺ + Cl + 2 e⁻", "eV": {"ωB97M-V": 12.23, "PBE0-D3(BJ)": 12.14, "r²SCAN-D4": 12.22, "B2GP-PLYP-D3(BJ)": 12.22, "CCSD(T)": 12.2}, "agreement": "They agree on its sign, and span 0.09 eV (1% of ωB97M-V's).", "of_which_eV": {"zero-point": -0.02, "spin–orbit": -0.04}, "dissociation_energy_of_HfCl3(NHMe)⁺_into_these_in_ωB97M-V_eV": 3.18}, {"dissociative ionisation": "e⁻ + HfCl3(NHMe) → HfCl2(NHMe) + Cl⁺ + 2 e⁻", "eV": {"ωB97M-V": 18.3, "PBE0-D3(BJ)": 18.21, "r²SCAN-D4": 18.32, "B2GP-PLYP-D3(BJ)": 18.22, "CCSD(T)": 18.17}, "agreement": "They agree on its sign, and span 0.15 eV (1% of ωB97M-V's).", "of_which_eV": {"zero-point": -0.04, "spin–orbit": 0.01}, "dissociation_energy_of_HfCl3(NHMe)⁺_into_these_in_ωB97M-V_eV": 9.26}, {"dissociative attachment": "e⁻ + HfCl3(NHMe) → HfCl2(NHMe)⁻ + Cl", "eV": {"ωB97M-V": 4.44, "PBE0-D3(BJ)": 4.48, "r²SCAN-D4": 4.61, "B2GP-PLYP-D3(BJ)": 4.44, "CCSD(T)": 4.25}, "agreement": "They agree on its sign, and span 0.36 eV (8% of ωB97M-V's).", "of_which_eV": {"zero-point": -0.09, "spin–orbit": -0.03}, "dissociation_energy_of_HfCl3(NHMe)⁻_into_these_in_ωB97M-V_eV": 5.08}, {"dissociative attachment": "e⁻ + HfCl3(NHMe) → HfCl2(NHMe) + Cl⁻", "eV": {"ωB97M-V": 1.73, "PBE0-D3(BJ)": 1.72, "r²SCAN-D4": 1.72, "B2GP-PLYP-D3(BJ)": 1.83, "CCSD(T)": 1.75}, "agreement": "They agree on its sign, and span 0.11 eV (6% of ωB97M-V's).", "of_which_eV": {"zero-point": -0.04, "spin–orbit": 0.02}, "dissociation_energy_of_HfCl3(NHMe)⁻_into_these_in_ωB97M-V_eV": 2.38}, {"ion pair": "e⁻ + HfCl3(NHMe) → HfCl2(NHMe)⁺ + Cl⁻ + e⁻", "eV": {"ωB97M-V": 8.64, "PBE0-D3(BJ)": 8.62, "r²SCAN-D4": 8.65, "B2GP-PLYP-D3(BJ)": 8.71, "CCSD(T)": 8.68}, "agreement": "They agree on its sign, and span 0.09 eV (1% of ωB97M-V's).", "of_which_eV": {"zero-point": -0.02, "spin–orbit": 0.0}}]}, {"parts": [{"species": "HfCl3", "name": "hafnium trichloride", "spins": {"HfCl3": "doublet", "HfCl3⁺": "singlet", "HfCl3⁻": "singlet"}, "in_ωB97M-V_eV": {"adiabatic ionisation energy": 7.78, "adiabatic electron affinity": 1.34}}, {"species": "NHMe", "name": "methylaminyl radical", "spins": {"NHMe": "doublet", "NHMe⁺": "singlet", "NHMe⁻": "singlet"}, "in_ωB97M-V_eV": {"adiabatic ionisation energy, to NHMe⁺ (rearranged)": 5.94, "adiabatic electron affinity": 0.39}, "notes": ["NHMe⁺ has 1 stretched or broken C–H bond (2.00 Å) and 1 new N–H contact at a bonding distance (1.02 Å).", "In the search's def2-SVP, the lowest form with the neutral's bonds is a triplet 3.9 eV higher, which may not be a minimum."]}], "thresholds": [{"bond dissociation energy at 0 K": "HfCl3(NHMe) → HfCl3 + NHMe", "eV": {"ωB97M-V": 4.42, "PBE0-D3(BJ)": 4.3, "r²SCAN-D4": 4.24, "B2GP-PLYP-D3(BJ)": 4.49, "CCSD(T)": 4.44}, "agreement": "They agree on its sign, and span 0.25 eV (6% of ωB97M-V's).", "of_which_eV": {"zero-point": -0.14, "spin–orbit": 0.05}}, {"dissociative ionisation": "e⁻ + HfCl3(NHMe) → HfCl3⁺ + NHMe + 2 e⁻", "eV": {"ωB97M-V": 12.2, "PBE0-D3(BJ)": 12.05, "r²SCAN-D4": 12.01, "B2GP-PLYP-D3(BJ)": 12.24, "CCSD(T)": 12.24}, "agreement": "They agree on its sign, and span 0.23 eV (2% of ωB97M-V's).", "of_which_eV": {"zero-point": -0.12, "spin–orbit": 0.04}, "dissociation_energy_of_HfCl3(NHMe)⁺_into_these_in_ωB97M-V_eV": 3.15}, {"dissociative ionisation": "e⁻ + HfCl3(NHMe) → HfCl3 + NHMe⁺ (rearranged) + 2 e⁻", "eV": {"ωB97M-V": 10.36, "PBE0-D3(BJ)": 10.4, "r²SCAN-D4": 10.43, "B2GP-PLYP-D3(BJ)": 10.44, "CCSD(T)": 10.39}, "agreement": "They agree on its sign, and span 0.08 eV (1% of ωB97M-V's).", "of_which_eV": {"zero-point": 0.01, "spin–orbit": 0.05}, "dissociation_energy_of_HfCl3(NHMe)⁺_into_these_in_ωB97M-V_eV": 1.31}, {"dissociative attachment": "e⁻ + HfCl3(NHMe) → HfCl3⁻ + NHMe", "eV": {"ωB97M-V": 3.08, "PBE0-D3(BJ)": 3.1, "r²SCAN-D4": 3.13, "B2GP-PLYP-D3(BJ)": 3.16, "CCSD(T)": 2.99}, "agreement": "They agree on its sign, and span 0.17 eV (6% of ωB97M-V's).", "of_which_eV": {"zero-point": -0.15, "spin–orbit": 0.04}, "dissociation_energy_of_HfCl3(NHMe)⁻_into_these_in_ωB97M-V_eV": 3.72}, {"dissociative attachment": "e⁻ + HfCl3(NHMe) → HfCl3 + NHMe⁻", "eV": {"ωB97M-V": 4.03, "PBE0-D3(BJ)": 4.03, "r²SCAN-D4": 3.98, "B2GP-PLYP-D3(BJ)": 4.13, "CCSD(T)": 4.0}, "agreement": "They agree on its sign, and span 0.15 eV (4% of ωB97M-V's).", "of_which_eV": {"zero-point": -0.19, "spin–orbit": 0.05}, "dissociation_energy_of_HfCl3(NHMe)⁻_into_these_in_ωB97M-V_eV": 4.67}, {"ion pair": "e⁻ + HfCl3(NHMe) → HfCl3⁻ + NHMe⁺ (rearranged) + e⁻", "eV": {"ωB97M-V": 9.02, "PBE0-D3(BJ)": 9.2, "r²SCAN-D4": 9.33, "B2GP-PLYP-D3(BJ)": 9.11, "CCSD(T)": 8.94}, "agreement": "They agree on its sign, and span 0.39 eV (4% of ωB97M-V's).", "of_which_eV": {"zero-point": -0.01, "spin–orbit": 0.04}}]}], "notes": ["In ωB97M-V the lowest dissociative ionisation here is e⁻ + HfCl3(NHMe) → HfCl3 + NHMe⁺ (rearranged) + 2 e⁻, at 10.36 eV. It's the lowest in the other methods too.", "Of the thresholds given, the lowest whose ion keeps its own bonds is e⁻ + HfCl3(NHMe) → HfCl3⁺ + NHMe + 2 e⁻, at 12.20 eV.", "In ωB97M-V the lowest dissociative attachment here is e⁻ + HfCl3(NHMe) → HfCl2(NHMe) + Cl⁻, at 1.73 eV. It's the lowest in the other methods too."]}, "structures": [{"species": "HfCl3(NHMe)", "spin": "singlet", "in_ωB97X-D3(BJ)": {"parts": [{"part": "Hf", "count": 1, "Hirshfeld_charge_e": 0.68}, {"part": "Cl", "count": 3, "distances_Å": {"Hf–Cl": 2.334}, "Hirshfeld_charge_e": -0.19}, {"part": "NHMe", "count": 1, "distances_Å": {"Hf–N": 1.983}, "Hirshfeld_charge_e": -0.08}], "angles_degrees": {"Cl–Hf–Cl": [109, 113], "Cl–Hf–N": [107]}, "zero_point_energy_eV": 1.563, "atoms_Å": "Hf 0.000 0.000 0.000; Cl -0.549 2.040 -0.991; Cl 0.769 0.228 2.202; Cl 1.581 -1.218 -1.229; C -1.620 -2.431 0.630; N -1.660 -1.083 0.065; H -0.601 -2.669 0.956; H -1.905 -3.187 -0.107; H -2.267 -2.521 1.508; H -2.581 -0.816 -0.255"}}, {"species": "HfCl3(NHMe)⁺", "spin": "doublet", "⟨S²⟩_in_ωB97M-V": 0.75, "starts_relaxed": {"by the learned potential": 20, "by DFT": 2}, "in_ωB97X-D3(BJ)": {"parts": [{"part": "Hf", "count": 1, "Hirshfeld_charge_e": 0.8, "Hirshfeld_spin": 0.03}, {"part": "Cl", "count": 3, "distances_Å": {"Hf–Cl": 2.285}, "Hirshfeld_charge_e": -0.09, "Hirshfeld_spin": 0.0}, {"part": "NHMe", "count": 1, "distances_Å": {"Hf–N": 2.218}, "Hirshfeld_charge_e": 0.46, "Hirshfeld_spin": 0.93}], "angles_degrees": {"Cl–Hf–Cl": [115, 116], "Cl–Hf–N": [101, 102, 104]}, "zero_point_energy_eV": 1.521, "atoms_Å": "Hf 0.000 0.000 0.000; Cl -0.751 1.933 -0.961; Cl 0.607 0.140 2.200; Cl 1.380 -1.292 -1.286; C -1.827 -2.595 0.677; N -1.805 -1.284 0.112; H -0.857 -2.882 1.079; H -2.150 -3.312 -0.096; H -2.601 -2.641 1.460; H -2.719 -1.001 -0.250"}}, {"species": "HfCl3(NHMe)⁻", "spin": "doublet", "⟨S²⟩_in_ωB97M-V": 0.75, "starts_relaxed": {"by the learned potential": 20, "by DFT": 2}, "in_ωB97X-D3(BJ)": {"parts": [{"part": "Hf", "count": 1, "Hirshfeld_charge_e": 0.36, "Hirshfeld_spin": 0.87}, {"part": "Cl", "count": 1, "distances_Å": {"Hf–Cl": 2.448}, "Hirshfeld_charge_e": -0.35, "Hirshfeld_spin": 0.03}, {"part": "Cl", "count": 1, "distances_Å": {"Hf–Cl": 2.459}, "Hirshfeld_charge_e": -0.37, "Hirshfeld_spin": 0.03}, {"part": "Cl", "count": 1, "distances_Å": {"Hf–Cl": 2.437}, "Hirshfeld_charge_e": -0.33, "Hirshfeld_spin": 0.03}, {"part": "NHMe", "count": 1, "distances_Å": {"Hf–N": 2.062}, "Hirshfeld_charge_e": -0.31, "Hirshfeld_spin": 0.04}], "angles_degrees": {"Cl–Hf–Cl": [95, 158], "Cl–Hf–N": [90, 93, 146]}, "zero_point_energy_eV": 1.533, "atoms_Å": "Hf 0.000 0.000 0.000; Cl -1.315 1.951 -0.676; Cl 1.556 1.271 1.418; Cl 1.485 -1.916 -0.245; C -1.988 -2.548 0.255; N -1.700 -1.164 -0.064; H -1.052 -3.104 0.339; H -2.589 -3.036 -0.526; H -2.529 -2.665 1.208; H -2.553 -0.643 -0.223"}}], "run_times": ["ωB97X-D3(BJ) relaxations of a neutral species, with its vibrations, and its single points in four functionals and with spin–orbit coupling, and its ions at that structure, its Hartree–Fock orbitals and its dipole in small fields, in PySCF, 2 runs (9 to 10 atoms): 732 to 758 s each on 8 vCPUs (AMD EPYC, Intel Xeon).", "CCSD(T) in a quadruple-zeta basis, in PySCF, 18 runs (4 to 10 atoms): 78 to 6,206 s each on 16 vCPUs (AMD EPYC, Intel Xeon).", "search over the ions' shapes, conformers and spins, with the learned potential OrbMol-v2, 4 runs (4 to 10 atoms): 16 to 50 s each on 4 vCPUs (AMD EPYC).", "ωB97X-D3(BJ) relaxations of a cation, with its vibrations, and its single points in four functionals and with spin–orbit coupling, in PySCF, 2 runs (9 to 10 atoms): 475 to 820 s each on 8 vCPUs (Intel Xeon).", "ωB97X-D3(BJ) relaxations of an anion, with its vibrations, and its single points in four functionals and with spin–orbit coupling, in PySCF, 2 runs (9 to 10 atoms): 873 to 1,128 s each on 8 vCPUs (AMD EPYC, Intel Xeon).", "search over shapes, conformers and spins, with the learned potential OrbMol-v2 (9 atoms): 20 s on 4 vCPUs (AMD EPYC).", "ωB97X-D3(BJ) relaxations of a neutral species, with its vibrations, and its single points in four functionals and with spin–orbit coupling, and its ions at that structure, its Hartree–Fock orbitals and its dipole in small fields, in PySCF, 3 runs (1 to 6 atoms): 20 to 545 s each on 4 vCPUs (AMD EPYC).", "CCSD(T) in a quadruple-zeta basis, in PySCF, 6 runs (1 to 6 atoms): 6 to 38 s each on 4 vCPUs (AMD EPYC).", "ωB97X-D3(BJ) relaxations of a cation, with its vibrations, and its single points in four functionals and with spin–orbit coupling, in PySCF, 3 runs (1 to 6 atoms): 14 to 374 s each on 4 vCPUs (AMD EPYC).", "ωB97X-D3(BJ) relaxations of an anion, with its vibrations, and its single points in four functionals and with spin–orbit coupling, in PySCF, 3 runs (1 to 6 atoms): 13 to 726 s each on 4 vCPUs (AMD EPYC)."]}